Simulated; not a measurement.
{"series": "Mean threshold displacement energies in the tetradymite structure", "what_changes": "the crystal and the struck atom", "about": "These values are gathered from the members' own records, and the series may have further members that aren't given here. A pair of members is compared in the methods that have both. The methods disagree on it if two put it in opposite orders, each by more than any stated margin, and it's otherwise too close to tell if one is within that margin. Signs are counted likewise. A percentage is null where the mean size is within the margin. Agreement between methods doesn't show that they're right.", "quantities": [{"quantity": "the mean over random directions of the threshold for any lasting damage, in eV", "methods_and_checks": ["Molecular dynamics in r²SCAN, in VASP, from rest, in cells of about 140 to 200 atoms. The damage may be among any of the crystal's elements, and not only the struck one. In crystals of this sort these thresholds haven't been checked against measurements. In oxides, the same method's least thresholds for O came out 60% and 72% under two measured ones."], "members": [{"member": "Sb, bonded to 6 Te, in Sb2Te3 (tetradymite structure)", "note": "It's the mean of only 6 directions, with a standard error of 25%.", "r²SCAN": 14.4}, {"member": "Te, bonded to 3 Sb, in Sb2Te3 (tetradymite structure)", "note": "It's the mean of only 6 directions, with a standard error of 12%. In 2 of its 6 directions, the kick empties a site of another element, and none of Te.", "r²SCAN": 15.9}, {"member": "Te, bonded to 6 Sb, in Sb2Te3 (tetradymite structure)", "note": "It's the mean of only 6 directions, with a standard error of 23%. In 2 of its 6 directions, the kick empties a site of another element, and none of Te.", "r²SCAN": 19.4}]}, {"quantity": "the mean over random directions of the threshold for a vacancy and an interstitial, in eV", "methods_and_checks": ["Molecular dynamics in r²SCAN, in VASP, from rest, in cells of about 140 to 200 atoms. The damage may be among any of the crystal's elements, and not only the struck one. In crystals of this sort these thresholds haven't been checked against measurements. In oxides, the same method's least thresholds for O came out 60% and 72% under two measured ones."], "members": [{"member": "Sb, bonded to 6 Te, in Sb2Te3 (tetradymite structure)", "note": "It's the mean of only 6 directions, with a standard error of 22%.", "r²SCAN": 15.9}, {"member": "Te, bonded to 3 Sb, in Sb2Te3 (tetradymite structure)", "note": "It's the mean of only 6 directions, with a standard error of 12%. In 2 of its 6 directions, the kick empties a site of another element, and none of Te.", "r²SCAN": 15.9}, {"member": "Te, bonded to 6 Sb, in Sb2Te3 (tetradymite structure)", "note": "It's the mean of only 6 directions, with a standard error of 23%. In 2 of its 6 directions, the kick empties a site of another element, and none of Te.", "r²SCAN": 19.4}]}]}